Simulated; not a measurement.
{"formula": "Fe4Pt5", "space_group": "I4/mmm", "property": "optical response and colour of a metal", "method": {"name": "r²SCAN", "program": "dft", "known_error": "In our tests on 21 metals, its reflectance near 633 nm missed the measured one by 4 percentage points in the median, but by 19 to 28 in copper, TiN and AuAl₂, and in an earlier test by 38 in VN."}, "notes": ["The spectrum is that of independent particles, without local fields or spin–orbit coupling. The free electrons' damping isn't calculated, but taken as 0.1 eV. The transitions between bands are smeared by 0.1 eV, and their lifetimes, which would smooth peaks and dips, are left out.", "A reflectance is a flat surface's at normal incidence, and the colour is that of its mirror reflection in daylight. They and ε are means over polarisations. The film is free-standing and has that mean ε, and the sunlight is AM1.5G. The sphere is far smaller than the wavelength, and a value for a range is a mean over photon energy.", "These are the figures of the magnetic order that is given, and can change much with that order. The plasma energy and colour can be far off if the moments are false.", "The lowest plasmon is taken as the first energy at which ε₁ rises through zero with an ε₂ under 2, or under 5 if that zero is sharp.", "The remaining notes are on the crystal's structure and ground state.", "r²SCAN puts the magnetic metals Cr, Fe and Co too low in energy beside many of their compounds, so one that has been made can seem unstable, most of all where that element is among its competing phases.", "r²SCAN can give a metal moments that are too large, or that the real one lacks, and can choose the wrong order."], "caution": "The crystal's structure or ground state is in some doubt; see the notes after the results.", "values": {"unscreened_plasma_energy_of_free_electrons_eV": 5.33, "least_unscreened_plasma_energy_over_polarisations_eV": 5.2, "polarisation_of_plasmon_and_onset": "none, as they are those of the mean ε", "lowest_plasmon_eV": null, "interband_onset_eV": null, "reflectance_percent": {"450 nm": 62, "550 nm": 64, "633 nm": 65, "650 nm": 64}, "permittivity_at_633_nm": {"ε1": -5.6, "ε2": 33}, "interband_ε2": {"0.5 eV": 65, "0.75 eV": 37, "1 eV": 28, "1.25 eV": 33, "1.5 eV": 40, "2 eV": 32, "3 eV": 17, "5 eV": 6.3}, "plasmonic_quality_−ε1/ε2_at_633_nm": 0.17, "colour_CIELAB": {"L*": 84, "a*": 1, "b*": 1, "C*": 2}, "sunlight_absorbed_by_an_opaque_piece_percent": 35, "daylight_through_a_10_nm_film_percent": 15, "width_of_hyperbolic_range_eV": 0.0, "absorption_of_a_small_sphere_in_water_um2_per_um3": {"400 to 700 nm": 11, "700 to 1350 nm": 3.9}, "mean_interband_ε2_from_800_to_2500_nm": 37}, "structure": {"cell": {"a": 8.023, "c": 3.973}, "sites": [["Fe", "8i", 0.3349, 0, 0], ["Pt", "2a", 0, 0, 0], ["Pt", "8h", 0.3295, 0.3295, 0]], "relaxed_in": "r²SCAN", "starting_structure": "a calculated one from the Alexandria database"}, "ground_state": {"method": "r²SCAN", "program": "dft", "energy_above_hull_meV_per_atom": 82, "magnetic_order": "ferromagnetic", "kind_of_order_is_decided_in_this_method": false}, "notes_on_the_results": {"notes": ["The free electrons' plasma energy is 5.33 eV (5.2 across c and 5.6 along c). The mean ε₁ first rises through zero at 1.11 eV, but with an ε₂ of 30 that is too damped to count as a plasmon. The mean ε has no plasmon up to 24 eV.", "Up to 8 eV, the mean ε₂ of the transitions between bands has a local peak of 41 at 1.4 eV. It is already over 1 at 0.3 eV, the lowest energy that is looked at, so no onset is given.", "At 633 nm, depending on the polarisation, it reflects 64% across c and 66% along c, a contrast of 2 points.", "The absorption of a small sphere of it in water has no strong, clear peak between 0.5 and 5 eV, but rises to 84 μm² per μm³ by 5 eV. The sphere's plasmon needs ε₁ near −3.5 and a small ε₂.", "From 1.45 eV to 1.85 eV, ε₁ is negative for one polarisation and positive for another, and that is the widest of several such stretches. But to count as hyperbolic it has to be larger in size than ε₂ in both, and no such range is 0.05 eV wide. Within that stretch it comes nearest at 1.49 eV, where ε is 2.0 + 39i across c and −2.5 + 45i along c.", "The remaining notes are on the crystal's structure and ground state.", "The magnetic order is undecided, since the lowest states are too close to rank with confidence."]}, "run_times": {"this_property": ["r²SCAN single point with independent-particle optics (9 atoms, 648 k-points, 85 empty bands, spin-polarised): 63 min on 4 vCPUs (AMD EPYC)."]}}